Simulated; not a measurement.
{"formula": "Y10Sn3Te3", "space_group": "P-62m", "property": "magnetic ground state among collinear orders", "method": {"name": "r²SCAN", "program": "dft", "known_error": "On metals with no moment on V to Ni or in an f shell in our tests, it told rightly whether a magnet has a net moment or is an antiferromagnet in 4 of 7, gave moments to 7 of 18 that have no magnetic order, and made weak magnets' moments several times too large. Its competing phases and elements may have used any of our builds. Put on one zero, their energies agreed within 0.13 meV per atom in nine of ten, but about one magnetic run in fifty ended in another state."}, "notes": ["The moments are spins alone, and a site's is that within a sphere whose radius is about 0.4 of its atom's shortest bond.", "A label such as Y1 counts that element's sites, in the structure's order.", "The values with spin–orbit coupling rest on a further run, with no atom moved and the spins started along c. All the others leave it out."], "caution": "Some of these results are doubtful; see the notes after them.", "values": {"magnetic_order": "ferromagnetic", "kind_of_order_is_decided_in_this_method": true, "net_moment_μB_per_formula_unit": 3.09, "magnetisation_T": 0.081, "site_moments_μB": {"Y1": 0.11, "Y2": 0.05, "Y3": 0.3, "Sn": -0.04}, "spin_polarisation_at_fermi_level_percent": -1, "with_spin_orbit": {"sizes_of_spin_moments_μB": {"Y": {"from": 0.05, "to": 0.28}}, "net_spin_moment_μB_per_formula_unit": 2.98}, "without_it_on_the_same_k_points": {"sizes_of_spin_moments_μB": {"Y": {"from": 0.05, "to": 0.28}}, "net_spin_moment_μB_per_formula_unit": 2.97}, "list_of_orders": [{"order": "parallel spins", "energy_meV_per_magnetic_atom": 0}, {"order": "spins opposed in none of the Y3–Y3 pairs at 3.16 Å, all at 5.21 Å and all of the bridged Y3–Y3 pairs at 6.10 Å", "energy_meV_per_magnetic_atom": 1.8}, {"order": "spins opposed in none of the Y3–Y3 pairs at 3.16 Å, 1/3 at 5.21 Å and 1/3 of the bridged Y3–Y3 pairs at 6.10 Å", "energy_meV_per_magnetic_atom": 5.2}]}, "structure": {"cell": {"a": 9.021, "c": 6.341}, "sites": [["Y", "3f", 0.2471, 0, 0], ["Y", "3g", 0.7514, 0, 0.5], ["Y", "4h", "1/3", "2/3", 0.2489], ["Sn", "3f", 0.6118, 0, 0], ["Te", "3g", 0.3858, 0, 0.5]], "relaxed_in": "r²SCAN", "starting_structure": "a calculated one from the Alexandria database"}, "ground_state": {"method": "r²SCAN", "program": "dft", "energy_above_hull_meV_per_atom": 36}, "notes_on_the_results": {"notes": ["By their coarse meshes of k-points, the list's energies can be several meV off.", "The polarisation is averaged over about 0.1 eV, and is negative since it favours the minority spin.", "The pairs that Te bridges at over 140° are Y–Te–Y at 6.10 Å (143°). DFT often gives a metal weak moments that the real one lacks, so this one's may not be real.", "This is the lowest state found from 18 collinear starts. The list's distances and energies, per magnetic atom, are from rougher runs with fewer k-points, on the structure relaxed from parallel spins. With the full k-points, and relaxed only where that promised a gain, the best other state lies 7.7 meV per magnetic atom higher. The list leaves out further states, from +5.2 up. The atoms that count as magnetic here are 2/5 of the Y."]}}